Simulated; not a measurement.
{"formula": "Hf2ZrNi3PdAs4", "space_group": "Pm", "property": "electric field gradients and quadrupole couplings", "method": {"name": "r²SCAN", "program": "our DFT code", "known_error": "In our tests on 74 crystals, 83 quadrupole couplings of various elements lay typically 10% from the measured ones, and within 25% four times in five, though small ones can be far off."}, "notes": ["The gradients are for atoms at rest. Vzz is the tensor's principal value of largest size. A coupling is the size of eQVzz/h, for the isotope's tabulated quadrupole moment Q (Stone, IAEA, INDC(NDS)-0833, 2021). A site's number counts its element's sites in the structure's order.", "Spin–orbit coupling is left out, which can move the gradients at and beside Hf. In our tests it moved some heavy elements' by next to nothing, and Bi's in Bi₂Se₃ by over half."], "caution": "Some of these results are doubtful; see the notes after them.", "structure": {"cell": {"a": 6.543, "b": 3.811, "c": 7.308, "beta": 90.14}, "sites": [["Hf", "1a", 0, 0, 0], ["Hf", "1b", 0.0614, 0.5, 0.3815], ["Zr", "1a", 0.5133, 0, 0.8724], ["Ni", "1a", 0.9116, 0, 0.6301], ["Ni", "1b", 0.1542, 0.5, 0.7484], ["Ni", "1b", 0.703, 0.5, 0.1284], ["Pd", "1a", 0.3922, 0, 0.2604], ["As", "1a", 0.2827, 0, 0.5825], ["As", "1a", 0.7763, 0, 0.3195], ["As", "1b", 0.2912, 0.5, 0.0543], ["As", "1b", 0.789, 0.5, 0.7919]], "relaxed_in": "r²SCAN", "starting_structure": "a calculated one from the Open Quantum Materials Database"}, "values": {"sites": {"Hf1": {"Vzz_1e21_V_per_m2": -7.41, "asymmetry": 0.19, "isotope": "177Hf", "quadrupole_coupling_size_MHz": 604, "highest_NQR_line_MHz": 129}, "Hf2": {"Vzz_1e21_V_per_m2": 14.4, "asymmetry": 0.91, "isotope": "177Hf", "quadrupole_coupling_size_MHz": 1171, "highest_NQR_line_MHz": 228}, "Zr": {"Vzz_1e21_V_per_m2": -2.79, "asymmetry": 0.7, "isotope": "91Zr", "quadrupole_coupling_size_MHz": 11.9, "highest_NQR_line_MHz": 3.3}, "Ni1": {"Vzz_1e21_V_per_m2": -2.1, "asymmetry": 0.04, "isotope": "61Ni", "quadrupole_coupling_size_MHz": 8.22, "highest_NQR_line_MHz": 4.11}, "Ni2": {"Vzz_1e21_V_per_m2": 3.56, "asymmetry": 0.01, "isotope": "61Ni", "quadrupole_coupling_size_MHz": 13.9, "highest_NQR_line_MHz": 6.97}, "Ni3": {"Vzz_1e21_V_per_m2": 2.34, "asymmetry": 0.34, "isotope": "61Ni", "quadrupole_coupling_size_MHz": 9.15, "highest_NQR_line_MHz": 4.66}, "Pd": {"Vzz_1e21_V_per_m2": null}, "As1": {"Vzz_1e21_V_per_m2": -12.9, "asymmetry": 0.8, "Vzz_axis": "towards a neighbouring Zr", "isotope": "75As", "quadrupole_coupling_size_MHz": 96.7, "highest_NQR_line_MHz": 53.2}, "As2": {"Vzz_1e21_V_per_m2": -2.79, "asymmetry": 0.42, "Vzz_axis": "along b", "isotope": "75As", "quadrupole_coupling_size_MHz": 21.0, "highest_NQR_line_MHz": 10.8}, "As3": {"Vzz_1e21_V_per_m2": 7.73, "asymmetry": 0.15, "Vzz_axis": "at 13° to its shortest bond (to Ni)", "isotope": "75As", "quadrupole_coupling_size_MHz": 58.1, "highest_NQR_line_MHz": 29.2}, "As4": {"Vzz_1e21_V_per_m2": 11.2, "asymmetry": 0.13, "Vzz_axis": "towards a neighbouring Ni", "isotope": "75As", "quadrupole_coupling_size_MHz": 84.4, "highest_NQR_line_MHz": 42.3}}}, "ground_state": {"method": "r²SCAN", "program": "our DFT code", "energy_above_hull_meV_per_atom": 28, "magnetic_order": "none"}, "notes_on_the_results": {"notes": ["In 10²¹ V/m², Vzz comes out as −4.43 (asymmetry 0.63) at Pd. That isn't given as a value, since it's what is left of large parts that cancel, on which our codes have disagreed.", "By Löwdin's projections, As1's p orbital along the axis of Vzz holds 1.35 electrons, and the two across it 1.25 each on average; As3's p orbital along the axis of Vzz holds 1.28 electrons, and the two across it 1.31 each on average; As4's p orbital along the axis of Vzz holds 1.23 electrons, and the two across it 1.32 each on average. These counts move charge from anions to cations, so they compare only between sites with like neighbours, and to about 0.03 electron. In our tests an imbalance of under 0.2 electron followed the gradient poorly.", "The gradient at Ni1, Ni2 and Ni3 is less sure than the known error says. In our repeats of gradients over 0.3 × 10²¹ V/m² that passed our other checks, our DFT code's and VASP's sizes differed by over a quarter at 17 of 48 sites of Ni and 12 of 44 of Ir, against 4% of all others.", "At Hf1, Hf2, Zr, Ni1, Ni2 and Ni3, a coarser mesh of k-points may change the gradient by up to a quarter, or by 0.04 × 10²¹ V/m² where it is small.", "Where the asymmetry is near 1, Vzz's sign and axis say little."]}, "run_times": {"this_property": ["Our DFT code, r²SCAN single point with electric field gradients, 2 runs (11 atoms): 42 s (480 k-points) and 98 s (1,008 k-points) on 16 vCPUs (Intel Xeon).", "Our DFT code, r²SCAN single point (11 atoms, 480 k-points): 69 s on 16 vCPUs (Intel Xeon).", "Together these used 56 vCPU-minutes."]}}